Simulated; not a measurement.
{"formula": "Sr2YFe2GaO7", "space_group": "Cc", "property": "magnetic ground state among collinear orders", "method": {"name": "r²SCAN+U (U = 2.5 eV on Fe)", "program": "dft", "known_error": "On oxides and halides with a U in our tests, it told rightly whether a magnet has a net moment or is an antiferromagnet in 158 of 184, missed measured ordered moments by 0.3 μB on average, and gave an order to 10 of 11 that really have none. Its competing phases and elements may have used any of our builds. Put on one zero, their energies agreed within 0.13 meV per atom in nine of ten, but about one magnetic run in fifty ended in another state."}, "notes": ["The moments are spins alone, and a site's is that within a sphere whose radius is about 0.4 of its atom's shortest bond.", "A label such as Fe1 counts that element's sites, in the structure's order.", "In our tests on oxides, the gap in r²SCAN with a U missed measured ones by 0.5 eV on average, and was about as often too wide as too narrow."], "caution": "Some of these results are doubtful; see the notes after them.", "values": {"magnetic_order": "antiferromagnetic", "kind_of_order_is_decided_in_this_method": true, "net_moment_μB_per_formula_unit": 0.0, "site_moments_μB": {"Fe1": [3.24, -3.24], "Fe2": [3.28, -3.28]}, "list_of_orders": [{"order": "the ground state's order (spins opposed in all of the Fe1–Fe2 pairs at 3.59 Å, all of the Fe2–Fe2 pairs at 3.79 Å, all of the Fe1–Fe1 pairs at 3.96 Å, all at 4.16 Å and all of the Fe1–Fe2 pairs at 7.49 Å)", "energy_meV_per_magnetic_atom": -45}, {"order": "spins opposed in all of the Fe1–Fe2 pairs at 3.59 Å, all of the Fe2–Fe2 pairs at 3.79 Å, all of the Fe1–Fe1 pairs at 3.96 Å, all at 4.16 Å and none of the Fe1–Fe2 pairs at 7.49 Å", "energy_meV_per_magnetic_atom": -44}, {"order": "spins opposed in none of the Fe1–Fe2 pairs at 3.59 Å, all of the Fe2–Fe2 pairs at 3.79 Å, all of the Fe1–Fe1 pairs at 3.96 Å, all at 4.16 Å and all of the Fe1–Fe2 pairs at 7.49 Å", "energy_meV_per_magnetic_atom": -44}, {"order": "parallel spins", "energy_meV_per_magnetic_atom": 0}]}, "structure": {"cell": {"a": 22.639, "b": 5.846, "c": 5.566, "beta": 101.95}, "sites": [["Sr", "4a", 0, 0.2157, 0], ["Sr", "4a", 0.1926, 0.2241, 0.1622], ["Y", "4a", 0.3453, 0.2898, 0.3293], ["Fe", "4a", 0.2658, 0.2416, 0.7376], ["Fe", "4a", 0.4265, 0.224, 0.933], ["Ga", "4a", 0.0956, 0.3244, 0.5621], ["O", "4a", 0.0232, 0.189, 0.5641], ["O", "4a", 0.0959, 0.3953, 0.2305], ["O", "4a", 0.1678, 0.1876, 0.6875], ["O", "4a", 0.2788, 0.4519, 0.0165], ["O", "4a", 0.2801, 0.0577, 0.4656], ["O", "4a", 0.4086, 0.4404, 0.6599], ["O", "4a", 0.4174, 0.0665, 0.2325]], "relaxed_in": "r²SCAN+U (U = 2.5 eV on Fe)", "starting_structure": "a calculated one from the Materials Project"}, "ground_state": {"method": "r²SCAN+U", "program": "dft", "energy_above_hull_meV_per_atom": 59}, "notes_on_the_results": {"notes": ["By their coarse meshes of k-points, the list's energies can be several meV off.", "The crystal's relaxation moved far from the starting structure.", "The lowest calculated mixture of competing phases rests on the fitted energy of Fe, with which that metal's compounds are usually off by 0.1 eV for each of its atoms, and seldom by over 0.3. Alloys and other metal-rich compounds of Fe are left out in r²SCAN+U, and one of them might lower the mixture.", "Spins are opposed in all of the Fe1–Fe2 pairs at 3.58 Å and in all of the Fe2–Fe2 pairs at 3.82 Å. The pairs that O bridges at over 140° are Fe–O–Fe at 3.82 to 4.26 Å (148 to 158°), all opposed.", "This is the lowest state found from 15 collinear starts. The list's distances and energies, per Fe, are from rougher runs with fewer k-points, on the structure relaxed from parallel spins. With the two compared states relaxed and with the full k-points, this state lies 47 meV per Fe below parallel spins. The list leaves out further states, from −43 up.", "The electrons with a U may settle in several states, and this is the lowest that a search found in this cell."]}}